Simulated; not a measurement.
{"formula": "Nd2Ti2O5S2", "space_group": "I4/mmm", "property": "lattice thermal conductivity", "of": {"temperature_K": 300}, "method": {"name": "the phonons' Boltzmann equation with three-phonon, four-phonon and isotope scattering, and wave-like tunnelling between branches, on forces from r²SCAN", "program": "Our DFT code, phono3py 4.13 and FourPhonon 1.3, with our own scripts for the force constants", "known_error": "In our test of r²SCAN near 300 K on 44 crystals that are bonded in three dimensions, it lay typically 13% above single crystals' measured values and 50% above polycrystals', and one in ten was off by a factor of 2."}, "notes": ["The conductivity is a mean over directions, for the perfect lattice as it is at 0 K, whether or not that survives to this temperature.", "The force constants were fitted to the forces in 80 randomly displaced supercells, with Born charges found by perturbation theory in our DFT code with r²SCAN.", "The strongest bonds set the cubic forces' share, which says little of a loosely held atom.", "The carriers' medians are weighted by the heat that each mode carries, and that of the free path needn't be the product of the other two. These medians follow whichever modes still carry the heat, so more scattering can raise them.", "The carriers' speed along a direction is only its part that way, and the figures that name no direction are of the mean.", "Branches are counted from the lowest at each wavevector.", "The phonons' mesh has 726 wavevectors, and a listed mode's share of the heat is that of all its equivalent wavevectors together. The modes nearest Γ also stand for the longer waves that the mesh misses, so their shares, and those of the lowest frequencies, depend on the mesh.", "Tunnelling between branches is in the conductivity, and is left out of the shares of the heat and of the medians.", "The 4f levels of Nd, which scatter phonons and hold heat in a real crystal, are left out.", "An element's sites are numbered in the order in which the structure lists them.", "Wavevectors q are in the reciprocal axes of the conventional cell.", "Our tests of these vibrations against measurement had no crystal with a partly filled 4f shell in the core.", "The remaining notes are on the crystal's structure and ground state.", "Nd is calculated as trivalent, with its 4f electrons held in the core, so their moment and levels are left out. Its PAW file is pslibrary's, regenerated with an added f projector that was set by agreement with VASP.", "The gap in r²SCAN is typically 20 to 30% too narrow, by our tests."], "structure": {"cell": {"a": 3.847, "c": 23.306}, "sites": [["Nd", "4e", 0, 0, 0.3349], ["Ti", "4e", 0, 0, 0.0769], ["O", "2a", 0, 0, 0], ["O", "8g", 0, 0.5, 0.0958], ["S", "4e", 0, 0, 0.2032]], "relaxed_in": "r²SCAN", "starting_structure": "a measured one from the Crystallography Open Database"}, "values": {"conductivity_W_per_m_K": 5.1, "conductivity_by_axis_W_per_m_K": {"a": 6.5, "b": 6.5, "c": 2.1}, "isotopically_pure_conductivity_W_per_m_K": 5.1, "conductivity_in_100_nm_grains_W_per_m_K": 3.9, "conductivity_by_axis_within_one_100_nm_grain_W_per_m_K": {"a": 5.2, "b": 5.2, "c": 1.4}, "frequency_below_which_heat_is_carried_in_100_nm_grains_cm-1": {"50%": 103, "90%": 346}, "percent_of_heat_by_the_lowest_three_branches_in_100_nm_grains": 43, "lattice_thermal_diffusivity_mm2_per_s": 2.3, "isochoric_heat_capacity_MJ_per_m3_K": 2.17, "heat_carriers": {"median_free_path_nm": 14, "median_speed_km_per_s": 3.1, "median_lifetime_ps": 4.7, "percent_of_heat_capacity_that_carries_half_the_heat": 2.1}, "heat_carriers_along_the_best_direction": {"median_speed_km_per_s": 2.7, "median_lifetime_ps": 4.3, "percent_of_heat_capacity_that_carries_half_the_heat": 1.6}, "heat_carriers_along_the_worst_direction": {"median_speed_km_per_s": 2.5, "median_lifetime_ps": 14, "percent_of_heat_capacity_that_carries_half_the_heat": 0.1}, "frequency_below_which_heat_is_carried_cm-1": {"50%": 79, "90%": 309}, "percent_of_heat_by_frequency_cm-1": {"0 to 50": 27, "50 to 100": 32, "100 to 150": 15, "150 to 200": 4, "200 to 250": 5, "250 to 300": 5, "300 to 350": 5, "350 to 400": 4, "over 400": 4}, "percent_of_heat_by_branch": {"1": 24, "2": 17, "3": 13, "4": 7, "5": 6, "6": 3, "7 to 33": 30}, "modes_that_carry_the_most_heat": [{"branch": 1, "at": "q = (1/11, 0, 0)", "equivalent_wavevectors": 4, "frequency_cm-1": 25, "speed_km_per_s": 3.3, "lifetime_ps": 67, "percent_of_heat": 4.8}, {"branch": 2, "at": "q = (1/11, 0, 1/3)", "equivalent_wavevectors": 8, "frequency_cm-1": 39, "speed_km_per_s": 4.1, "lifetime_ps": 21, "percent_of_heat": 3.5}, {"branch": 2, "at": "q = (1/11, 0, 0)", "equivalent_wavevectors": 4, "frequency_cm-1": 36, "speed_km_per_s": 4.3, "lifetime_ps": 25, "percent_of_heat": 2.9}, {"branch": 3, "at": "q = (1/11, 0, 1/3)", "equivalent_wavevectors": 8, "frequency_cm-1": 59, "speed_km_per_s": 6.0, "lifetime_ps": 6.2, "percent_of_heat": 2.4}, {"branch": 1, "at": "q = (1/11, 1/11, 0)", "equivalent_wavevectors": 4, "frequency_cm-1": 36, "speed_km_per_s": 3.3, "lifetime_ps": 44, "percent_of_heat": 2.4}, {"branch": 1, "at": "q = (1/11, 1/11, 1/3)", "equivalent_wavevectors": 8, "frequency_cm-1": 39, "speed_km_per_s": 3.1, "lifetime_ps": 24, "percent_of_heat": 2.1}, {"branch": 3, "at": "q = (1/11, 0, 0)", "equivalent_wavevectors": 4, "frequency_cm-1": 54, "speed_km_per_s": 6.5, "lifetime_ps": 6.7, "percent_of_heat": 1.9}, {"branch": 1, "at": "q = (0, 0, 1/3)", "equivalent_wavevectors": 2, "frequency_cm-1": 14, "speed_km_per_s": 2.9, "lifetime_ps": 130, "percent_of_heat": 1.7}], "heat_capacity_weighted_anharmonic_linewidth_percent_of_frequency": 3.9, "cubic_forces_at_classical_thermal_displacements_percent_of_harmonic": 15, "four_phonon_percent_of_heat_carrying_phonons_scattering": 10, "tunnelling_percent_of_conductivity": 9}, "ground_state": {"method": "r²SCAN", "program": "our DFT code", "energy_above_hull_meV_per_atom": 0, "magnetic_order_without_4f_moments": "none"}, "notes_on_the_results": {"notes": ["The conductivity would be 12% higher without four-phonon scattering, and 5% lower in the relaxation-time approximation.", "Our own correction for the longest sound waves, which phono3py's mesh samples poorly, gives 10% of the conductivity.", "The grains' walls are taken to scatter every phonon. The conductivity in grains includes 0.48 W/(m K) of tunnelling, which was calculated again with the walls' scattering added to the modes' widths. The values by axis within one grain include tunnelling.", "Tunnelling isn't calculated again for the mean values without four-phonon scattering and with one isotope of each element, but is held at 0.48 W/(m K).", "By the fitted force constants, the lowest optical mode at Γ is 62 cm⁻¹, moving the atoms mostly perpendicular to c, with 65% of its kinetic energy on Nd, 15% on Ti and 11% on O (11% on O2); and the lowest mode of the waves that double the cell, at the zone-boundary point q = (0, 0, 1), is 35 cm⁻¹, moving the atoms mostly perpendicular to c, with 64% of its kinetic energy on Nd, 14% on S and 12% on O (12% on O2). Under 40 cm⁻¹ the fit can be off by tens of cm⁻¹, and can hide a weak instability. A mode can be low because its atoms are heavy, so these shares needn't show which atom is held most loosely.", "A separate calculation of its harmonic spectrum, by frozen waves, found no imaginary mode at its own wavevectors."]}, "run_times": {"this_property": ["Drawing of randomly displaced supercells: 1 s on 4 vCPUs (AMD EPYC).", "Our DFT code, r²SCAN single point, 70 runs: from 10 s (44 atoms, 12 k-points) to 35 s (55 atoms, 2×2×2 k-mesh) on 16 vCPUs, summing to 16 min.", "Our DFT code, r²SCAN single point, 14 runs (33 atoms, 12 k-points): 21 to 28 s each on 4 vCPUs (AMD EPYC), summing to 5.7 min.", "Our DFT code, r²SCAN DFPT permittivity and Born charges with their ground state (11 atoms, 128 k-points, 512-point k-mesh for the field's response in a reduced basis, 1,536-point k-mesh for the sum of the electric susceptibility): 3.6 min on 16 vCPUs (AMD EPYC).", "phono3py and FourPhonon, phonon Boltzmann transport with three-phonon scattering and randomly sampled four-phonon processes, after a fit of force constants to given forces (11 atoms, 726 three-phonon q-points): 4.3 min on 16 vCPUs (AMD EPYC).", "Together these used 6.8 vCPU-hours."]}}